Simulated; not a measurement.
{"formula": "TiV6Fe2", "space_group": "C2/m", "property": "orbital make-up of the electronic states", "method": {"name": "r²SCAN, with Löwdin's projections of the states", "program": "our DFT code", "known_error": "In our tests on 61 crystals, our DFT code and VASP agreed within 0.05 eV on a centre and 1 point on a share nine times in ten, but another choice of orbitals often changes a share by 10 to 60% of itself, and typically moves a centre by 0.1 eV, or by 0.3 for an early metal's d and 0.7 for a metal's p."}, "notes": ["Our DFT code projects the states on free atoms' orbitals, made orthogonal by Löwdin's method, and our own script averages over energy, so counts and shares are approximate.", "A shell's centre is the mean energy of the middle 80% of its filled states, over all its element's atoms, and its marks are the means around their 10% and 90% points. Its count includes its share of the bonds, so a formally empty shell has one too.", "Energies are from the Fermi level, and states are counted down to −12 eV, or −17 for Ti 3d and V 3d. A shell may have gaps between its marks, so its centre is a mean and needn't be a level. Weight in a distant band can pull a mark far out, and the centre too.", "Densities of states are of both spins, and are converged to about 5%, except beside narrow peaks and in dips. Those at the Fermi level are averaged over about 0.1 eV, so beside a steep edge they take in its tail.", "The rest of the states lies in shells that aren't named, such as most elements' outer s, or in no orbital, as between the atoms. Most metals' empty p shells aren't projected on, so their neighbours' counts and shares take in part of that weight.", "The remaining notes are on the crystal's structure and ground state.", "r²SCAN puts the magnetic metals Cr, Fe and Co too low in energy beside many of their compounds, so one that has been made can seem unstable, most of all where that element is among its competing phases.", "r²SCAN can give a metal moments that are too large, or that the real one lacks, and can choose the wrong order."], "caution": "The crystal's structure or ground state is in some doubt; see the notes after the results.", "values": {"filled_shells": {"Ti 3d": {"electrons_per_atom": 3.0, "centre_eV": -1.84, "lower_mark_eV": -3.6, "upper_mark_eV": -0.5}, "V 3d": {"electrons_per_atom": 4.0, "centre_eV": -1.62, "lower_mark_eV": -3.3, "upper_mark_eV": -0.4}, "Fe 3d": {"electrons_per_atom": 6.9, "centre_eV": -2.22, "lower_mark_eV": -3.5, "upper_mark_eV": -0.9}}, "states_at_the_fermi_level_per_eV_per_atom": 0.78, "mean_states_per_eV_per_atom_in_ranges_from_the_fermi_level": {"−1.5 to 0 eV": 1.4, "−0.3 to 0 eV": 0.95, "0 to 0.3 eV": 0.67, "0 to 1.5 eV": 0.97}, "shares_at_the_fermi_level_percent": {"V 3d": 69, "Fe 3d": 9, "Ti 3d": 8, "the rest": 14}, "states_at_the_fermi_level_per_eV_per_atom_of_its_element": {"Ti 3d": 0.55, "V 3d": 0.8, "Fe 3d": 0.32}}, "structure": {"cell": {"a": 9.46, "b": 2.954, "c": 8.875, "beta": 110.55}, "sites": [["Ti", "2a", 0, 0, 0], ["V", "4i", -0.0006, 0, 0.6692], ["V", "4i", 0.324, 0, 0.1152], ["V", "4i", 0.3311, 0, 0.4416], ["Fe", "4i", 0.333, 0, 0.7727]], "relaxed_in": "r²SCAN", "starting_structure": "a calculated one from the Alexandria database"}, "ground_state": {"method": "r²SCAN", "program": "our DFT code", "energy_above_hull_meV_per_atom": 31, "magnetic_order": "antiferromagnetic", "kind_of_order_is_decided_in_this_method": false}, "notes_on_the_results": {"notes": ["Within 1.5 eV of the Fermi level the density of states, per eV and atom and averaged over about 0.1 eV, is highest (1.81) at −1.35 eV. Within 1.5 eV of the Fermi level it is lowest (0.63) at +0.25 eV.", "The remaining notes are on the crystal's structure and ground state.", "The magnetic order is undecided, since the lowest states are too close to rank with confidence."]}, "run_times": {"this_property": ["Our DFT code, r²SCAN single point with density of states (18 atoms, 576 k-points, 3,703-point k-mesh for the density of states, spin-polarised): 9.7 min on 16 vCPUs (AMD EPYC)."]}}